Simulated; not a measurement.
{"formula": "Pd2Ag4Au3", "space_group": "C2/m", "property": "optical response and colour of a metal", "method": {"name": "r²SCAN", "program": "dft", "known_error": "In our tests on 21 metals, its reflectance near 633 nm missed the measured one by 4 percentage points in the median, but by 19 to 28 in copper, TiN and AuAl₂, and in an earlier test by 38 in VN."}, "notes": ["The spectrum is that of independent particles, without local fields or spin–orbit coupling. The free electrons' damping isn't calculated, but taken as 0.1 eV. The transitions between bands are smeared by 0.1 eV, and their lifetimes, which would smooth peaks and dips, are left out.", "A reflectance is a flat surface's at normal incidence, and the colour is that of its mirror reflection in daylight. They and ε are means over polarisations. The film is free-standing and has that mean ε, and the sunlight is AM1.5G. The sphere is far smaller than the wavelength, and a value for a range is a mean over photon energy.", "r²SCAN puts the filled d bands of Ag and Au too high, so any transitions from them begin too low, in a true metal by some tenths of an eV.", "The lowest plasmon is taken as the first energy at which ε₁ rises through zero with an ε₂ under 2, or under 5 if that zero is sharp."], "values": {"unscreened_plasma_energy_of_free_electrons_eV": 6.45, "least_unscreened_plasma_energy_over_polarisations_eV": 6.08, "polarisation_of_plasmon_and_onset": "in the direction in which the crystal conducts best", "lowest_plasmon_eV": null, "interband_onset_eV": null, "reflectance_percent": {"450 nm": 51, "550 nm": 56, "633 nm": 62, "650 nm": 63}, "permittivity_at_633_nm": {"ε1": -7.8, "ε2": 12}, "interband_ε2": {"0.5 eV": 75, "0.75 eV": 24, "1 eV": 16, "1.25 eV": 9.5, "1.5 eV": 11, "2 eV": 11, "3 eV": 8.6, "5 eV": 4.5}, "plasmonic_quality_−ε1/ε2_at_633_nm": 0.68, "colour_CIELAB": {"L*": 80, "a*": 2, "b*": 5, "C*": 6}, "sunlight_absorbed_by_an_opaque_piece_percent": 30, "daylight_through_a_10_nm_film_percent": 36, "width_of_hyperbolic_range_eV": 0.0, "absorption_of_a_small_sphere_in_water_um2_per_um3": {"400 to 700 nm": 25, "700 to 1350 nm": 5.0}, "mean_interband_ε2_from_800_to_2500_nm": 21}, "structure": {"cell": {"a": 9.135, "b": 4.06, "c": 8.607, "beta": 109.31}, "sites": [["Pd", "4i", 0.3345, 0, 0.778], ["Ag", "4i", 0.0007, 0, 0.6682], ["Ag", "4i", 0.3327, 0, 0.1102], ["Au", "2a", 0, 0, 0], ["Au", "4i", 0.3315, 0, 0.4422]], "relaxed_in": "r²SCAN", "starting_structure": "a calculated one from the Alexandria database"}, "ground_state": {"method": "r²SCAN", "program": "dft", "energy_above_hull_meV_per_atom": 0, "magnetic_order": "none"}, "notes_on_the_results": {"notes": ["The free electrons' plasma energy is 6.45 eV (6.8 at 27° from a, 6.5 at 46° from c and 6.1 along b). The plasmon is given for light polarised in the direction in which the crystal conducts best. That polarisation's ε₁ first rises through zero at 6.16 eV, but with an ε₂ of 3.5 that is too damped to count as a plasmon. With such a loss a zero counts only if its width is under a fifth of its energy, and this one's width is more than that energy. That polarisation has no plasmon up to 24 eV.", "Up to 8 eV, the mean ε₂ of the transitions between bands has a local peak of 12 at 1.7 eV. For light polarised in the direction in which the crystal conducts best, the ε₂ of the transitions between bands is already over 1 at 0.3 eV, the lowest energy that is looked at, so no onset is given.", "At 633 nm, depending on the polarisation, the reflectance runs from 60 to 65%, a contrast of 5 points.", "The absorption of a small sphere of it in water has no strong, clear peak between 0.5 and 5 eV, but rises to 91 μm² per μm³ by 5 eV. The sphere's plasmon needs ε₁ near −3.5 and a small ε₂.", "From 6.51 eV to 7.00 eV, ε₁ is negative for one polarisation and positive for another, and that is the widest of several such stretches. But to count as hyperbolic it has to be larger in size than ε₂ in both, and no such range is 0.05 eV wide. Within that stretch it comes nearest at 6.80 eV, where ε is −0.04 + 3.2i at 3° from a and 0.22 + 3.2i nearly perpendicular to the ab plane."]}, "run_times": {"this_property": ["r²SCAN single point with independent-particle optics (9 atoms, 480 k-points, 240-point k-mesh for the optics, 142 bands, k·p interpolation between the k-points): 48 s on 16 vCPUs (AMD EPYC)."]}}